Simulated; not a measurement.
{"formula": "CsYbGaS3", "space_group": "Cmcm", "property": "relaxed structure and formation energy", "method": {"name": "r²SCAN+rVV10", "program": "dft", "known_error": "On compounds with a large volume per atom in our tests, it missed measured formation enthalpies by 0.06 eV per atom and volumes by 1.7% on average. Its competing phases and elements may have used any of our builds. Put on one zero, their energies agreed within 0.13 meV per atom in nine of ten, but about one magnetic run in fifty ended in another state."}, "notes": ["A learned potential took the relaxation's first steps, and DFT finished it. No distortion of lower symmetry was looked for, except any that an order of spins or orbitals brings, so the crystal may be unstable against one.", "The values with spin–orbit coupling rest on a further run, with no atom moved and the spins started along c. All the others leave it out.", "The hull is built from a list of measured and predicted phases of these elements, in the same method. Most of those were relaxed by a learned potential and then loosely by DFT, which in a few left the potential's cell as it was.", "A label such as S1 counts that element's sites, in the structure's order.", "The formation energy is relative to bcc Cs, fcc Yb, α-Ga and orthorhombic S₈.", "Our list of phases has no other structure of this formula, so none was compared.", "r²SCAN binds trivalent Yb too weakly, by about 0.6 eV for each Yb atom beyond its usual error, and divalent YbCl₂ by 0.4, in our tests against measurement."], "caution": "Some of these results are doubtful; see the notes after them.", "structure": {"cell": {"a": 4.027, "b": 15.313, "c": 10.621}, "sites": [["Cs", "4c", 0, 0.2632, 0.25], ["Yb", "4a", 0, 0, 0], ["Ga", "4c", 0, 0.5407, 0.25], ["S", "4c", 0, 0.9523, 0.25], ["S", "8f", 0, 0.3831, 0.569]], "relaxed_in": "r²SCAN+rVV10", "before_relaxation": {"source": "a calculated one from the Open Quantum Materials Database", "space_group": "Cmcm", "cell": {"a": 4, "b": 15.773, "c": 10.933}, "sites": [["Cs", "4c", 0, 0.2598, 0.25], ["Yb", "4a", 0, 0, 0], ["Ga", "4c", 0, 0.543, 0.25], ["S", "4c", 0, 0.9523, 0.25], ["S", "8f", 0, 0.3855, 0.5733]]}}, "values": {"formation_energy_eV_per_atom": -1.619, "energy_above_hull_meV_per_atom": 72, "cohesive_energy_eV_per_atom": 4.17, "band_gap_eV": 0.0, "states_at_fermi_level_per_eV_per_atom": null, "unenhanced_sommerfeld_coefficient_mJ_per_K2_per_mol_of_atoms": null, "density_g_per_cm3": 4.79, "volume_Å3_per_atom": 27.29, "magnetic_order": "ferromagnetic", "kind_of_order_is_decided_in_this_method": false, "net_moment_μB_per_formula_unit": 0.15, "formation_energy_with_spin_orbit_eV_per_atom": -1.617, "band_gap_with_spin_orbit_eV": 0.0, "states_at_fermi_level_with_spin_orbit_per_eV_per_atom": null, "dimensions_of_bonding": 3, "is_polar": false, "nearest_neighbours_Å": {"Ga–S": 2.25, "Yb–S": 2.75, "Cs–S": 3.53}, "neighbours": {"Cs": "8 S (2 at 3.53, 4 at 3.57 and 2 at 3.85 Å)", "Yb": "6 S (2 at 2.75 and 4 at 2.79 Å) [YbS₆ octahedron, angles 85 to 95°]", "Ga": "4 S (2 at 2.25 and 2 at 2.43 Å) [GaS₄ tetrahedron, angles 107 to 117°]", "S1": "2 Ga at 2.43 Å (112° apart), 2 Yb at 2.75 Å and 2 Cs at 3.53 Å", "S2": "1 Ga at 2.25 Å, 2 Yb at 2.79 Å and 3 Cs (2 at 3.57 and 1 at 3.85 Å)"}, "shortest_distances_of_other_pairs_Å": {"Yb–Ga": 3.39, "Cs–Ga": 3.96}, "lowest_mixture_of_other_formulas": [{"formula": "CsGaS2", "space_group": "C2/c", "share_of_atoms": 0.667, "formation_energy_eV_per_atom": -1.284, "structure_is_from": "OQMD"}, {"formula": "YbS", "space_group": "Fm-3m", "share_of_atoms": 0.333, "formation_energy_eV_per_atom": -2.508, "structure_is_from": "the Materials Project"}], "energy_above_that_mixture_meV_per_atom": 72}, "notes_on_the_results": {"notes": ["Another state ties with parallel spins, which are shown by convention.", "Through its 6 S, Yb shares edges with 2 Yb and 4 Ga, and corners with 2 Yb (Yb–S–Yb 149°). Through its 4 S, Ga shares edges with 4 Yb, and corners with 2 Ga (Ga–S–Ga 112°). That count leaves out Cs.", "The magnetic order is undecided, since the lowest states are too close to rank with confidence. DFT often gives a metal weak moments that the real one lacks, so this one's may not be real.", "It has no gap, as the valence and conduction bands overlap, by at least 0.30 eV. r²SCAN puts ytterbium's filled 4f states too high, which often closes a gap, and then makes its magnetic order unreliable. In that functional the crystal's electrons nearly fill whole bands, so the real one may well be a semiconductor.", "Its moment on Yb probably comes from its 4f states lying too high, since divalent Yb has none.", "No value is given for the states at the Fermi level or the Sommerfeld coefficient, since the states vary too steeply with energy there for an average to describe them."]}, "run_times": {"relaxation_and_ground_state": ["The learned potential PET-MAD, first guess at the structure, which DFT may not use (12 atoms): 12 s on 4 vCPUs (AMD EPYC).", "r²SCAN+rVV10 single point, 2 runs (12 atoms): 31 s (120 k-points, light settings) and 37 s (24 k-points, spin-polarised) on 4 vCPUs (Intel Xeon).", "r²SCAN+rVV10 single point, 19 runs: from 9 s (12 atoms, 108 k-points, spin-polarised, light settings) to 2.0 min (24 atoms, 90 k-points, spin-polarised, light settings) on 16 vCPUs, summing to 9.7 min.", "r²SCAN+rVV10 relaxation (12 atoms, 120 k-points, spin-polarised, 6 steps): 18 s on 16 vCPUs (Intel Xeon).", "r²SCAN+rVV10 single point (12 atoms, 120 k-points, spin-polarised, light settings): 85 s on 16 vCPUs (Intel Xeon).", "r²SCAN+rVV10 single point with band energies (12 atoms, 320 k-points, bands at 160 k-points, spin-polarised): 88 s on 16 vCPUs (Intel Xeon).", "r²SCAN+rVV10 single point with density of states (12 atoms, 81 k-points, 648-point k-mesh for the density of states, spin-polarised): 25 s on 16 vCPUs (Intel Xeon).", "r²SCAN+rVV10+SOC single point with density of states (12 atoms, 81 k-points, 648-point k-mesh for the density of states): 1.7 min on 16 vCPUs (Intel Xeon).", "Together these used 4.1 vCPU-hours."]}}